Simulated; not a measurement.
{"formula": "Cu4P", "space_group": "I-42m", "property": "electric field gradients and quadrupole couplings", "method": {"name": "r²SCAN", "program": "dft", "known_error": "In our tests on 74 crystals, 83 quadrupole couplings of various elements lay typically 10% from the measured ones, and within 25% four times in five, though small ones can be far off."}, "notes": ["The gradients are for atoms at rest. Vzz is the tensor's principal value of largest size. A coupling is the size of eQVzz/h, for the isotope's tabulated quadrupole moment Q (Stone, IAEA, INDC(NDS)-0833, 2021)."], "caution": "Some of these results are doubtful; see the notes after them.", "structure": {"cell": {"a": 4.787, "c": 5.604}, "sites": [["Cu", "8i", 0.1897, 0.1897, 0.3398], ["P", "2a", 0, 0, 0]], "relaxed_in": "r²SCAN", "starting_structure": "a calculated one from the Alexandria database"}, "values": {"sites": {"Cu": {"Vzz_1e21_V_per_m2": -3.1, "asymmetry": 0.21, "Vzz_axis": "at 42° to its shortest bond (to P)", "isotope": "63Cu", "quadrupole_coupling_size_MHz": 16.5, "highest_NQR_line_MHz": 8.3}, "P": {"Vzz_1e21_V_per_m2": 2.18, "asymmetry": 0.0}}}, "ground_state": {"method": "r²SCAN", "program": "dft", "energy_above_hull_meV_per_atom": 86, "magnetic_order": "none"}, "notes_on_the_results": {"notes": ["By Löwdin's projections, Cu's d orbitals hold 9.77 electrons, and dxy + dx²−y² − (dxz + dyz)/2 − dz² is +0.01, with z along the axis of Vzz. These counts move charge from anions to cations, so they compare only between sites with like neighbours, and to about 0.03 electron. A positive imbalance makes Vzz more positive, but uneven p orbitals, which aren't counted, often outweigh it.", "At P, a coarser mesh of k-points may change the gradient by up to a quarter, or by 0.04 × 10²¹ V/m² where it is small."]}, "run_times": {"this_property": ["r²SCAN single point with electric field gradients, 2 runs (5 atoms): 33 s (15×15×15 k-mesh) and 51 s (5,760 k-points) on 4 vCPUs (AMD EPYC).", "r²SCAN single point (5 atoms, 11×11×11 k-mesh): 18 s on 4 vCPUs (AMD EPYC).", "Together these used 6.8 vCPU-minutes."]}}